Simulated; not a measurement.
{"formula": "LaW4O12", "space_group": "Im-3m", "property": "magnetic moments under pressure", "method": {"name": "r²SCAN+U (U = 3 eV on W), from cells of slightly less and more volume with the shape and atoms relaxed, at 0 K", "program": "dft", "known_error": "In our tests of r²SCAN on three strongly magnetic metals, the net moment's fall with pressure was within 12% of the measured one in two of them, but three times too small in YFe₂, and in 29 crystals whose d ln m/d ln V was 1 or more, another meta-GGA found no magnetic order in half, and typically differed by a factor of two in the rest."}, "notes": ["The values leave out spin–orbit coupling.", "The remaining notes are on the crystal's structure and ground state.", "r²SCAN+U can choose the wrong magnetic order, or give one to a crystal that really has none."], "caution": "Some of these results are doubtful; see the notes after them.", "values": {"log_moment_slope_with_log_volume": null, "hydrostatic_bulk_modulus_GPa": 243}, "structure": {"cell": {"a": 7.715}, "sites": [["La", "2a", 0, 0, 0], ["W", "8c", 0.25, 0.25, 0.25], ["O", "24h", 0, 0.2444, 0.2444]], "relaxed_in": "r²SCAN+U (U = 3 eV on W)", "starting_structure": "a calculated one from the Alexandria database"}, "ground_state": {"method": "r²SCAN+U", "program": "dft", "energy_above_hull_meV_per_atom": 32, "magnetic_order": "ferromagnetic", "kind_of_order_is_decided_in_this_method": false}, "notes_on_the_results": {"notes": ["With 2% less and more volume (steps of 0.02 in ln V), and the shape and atoms relaxed, in the same magnetic order, the pressure changes by +5.10 and −4.61 GPa, which is a bulk modulus of 243 GPa.", "The integral of the spin density's size, which is 0.05 μB per atom, changes by −10.02% when squeezed and by +36.32% when stretched. Those make no single slope, as where the spin state changes. The squeezed side alone gives a d ln m/d ln V of 5.01 and the stretched side 18.16, and neither counts as a result.", "The remaining notes are on the crystal's structure and ground state.", "The magnetic order is undecided, since the lowest states are too close to rank with confidence.", "The crystal comes out as a metal with its U, which suits insulators: a U favours moments, and an order of charges or orbitals that would open a gap can be missed."]}, "run_times": {"this_property": ["r²SCAN+U relaxation in a fixed cell, 3 runs (17 atoms, 8×8×8 k-mesh, spin-polarised): from 14 s (1 step) to 30 s (3 steps) on 16 vCPUs, summing to 60 s."]}}